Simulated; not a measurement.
{"formula": "Mg7Ag12Ga", "space_group": "R3m", "property": "electric field gradients and quadrupole couplings", "method": {"name": "r²SCAN", "program": "dft", "known_error": "In our tests on 74 crystals, 83 quadrupole couplings of various elements lay typically 10% from the measured ones, and within 25% four times in five, though small ones can be far off."}, "caution": "Some of these results are doubtful; see the notes after them.", "values": {"sites": null}, "structure": {"cell": {"a": 4.635, "c": 56.776}, "sites": [["Mg", "3a", 0, 0, 0], ["Mg", "3a", 0, 0, 0.1009], ["Mg", "3a", 0, 0, 0.2012], ["Mg", "3a", 0, 0, 0.3994], ["Mg", "3a", 0, 0, 0.5005], ["Mg", "3a", 0, 0, 0.6012], ["Mg", "3a", 0, 0, 0.8009], ["Ag", "3a", 0, 0, 0.0506], ["Ag", "3a", 0, 0, 0.1509], ["Ag", "3a", 0, 0, 0.25], ["Ag", "3a", 0, 0, 0.3001], ["Ag", "3a", 0, 0, 0.3498], ["Ag", "3a", 0, 0, 0.4502], ["Ag", "3a", 0, 0, 0.5514], ["Ag", "3a", 0, 0, 0.6507], ["Ag", "3a", 0, 0, 0.7005], ["Ag", "3a", 0, 0, 0.7507], ["Ag", "3a", 0, 0, 0.8519], ["Ag", "3a", 0, 0, 0.9493], ["Ga", "3a", 0, 0, 0.9007]], "relaxed_in": "r²SCAN", "starting_structure": "a calculated one from the Materials Project"}, "ground_state": {"method": "r²SCAN", "program": "dft", "energy_above_hull_meV_per_atom": 13, "magnetic_order": "none"}, "notes_on_the_results": {"notes": ["The gradients are for atoms at rest. Vzz is the tensor's principal value of largest size, in 10²¹ V/m², and η its asymmetry. C_Q is the size of eQVzz/h, for ⁶⁹Ga, which has spin 3/2 and Q = +171 mb (Stone, IAEA, INDC(NDS)-0833, 2021). A site's number counts its element's sites in the structure's order. None is given as a value, since a gradient at Ga didn't settle.", "The gradient at Ga didn't settle, since its Vzz of about −0.47 changes by 0.15 on a coarser mesh of k-points.", "Vzz at other sites: Mg1 +0.10, Mg2 +0.10, Mg3 −0.08, Mg4 −0.02, Mg5 −0.01, Mg6 +0.01, Mg7 +0.03, Ag1 +2.14, Ag2 −0.40, Ag3 −0.18, Ag4 −0.40, Ag5 −0.13, Ag6 −0.53, Ag7 +1.46, Ag8 −0.69, Ag9 −0.84, Ag10 −2.33, Ag11 −1.87, Ag12 −0.39. Vzz at Ag2, Ag3, Ag4, Ag5, Ag6, Ag8 and Ag12 is unsure, since it changes much with the k-points.", "At another element's site that isn't called unsure, a coarser mesh of k-points may change the gradient by up to a quarter, or by 0.04 × 10²¹ V/m² where it is small."]}, "run_times": {"this_property": ["r²SCAN single point with electric field gradients, 2 runs (20 atoms): 35 s (289 k-points) and 49 s (675 k-points) on 16 vCPUs (Intel Xeon)."]}}